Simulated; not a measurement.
{"formula": "CuC8H16S4I", "space_group": "I4", "property": "electric field gradients and quadrupole couplings", "method": {"name": "r²SCAN+rVV10", "program": "dft", "known_error": "In our tests on 74 crystals, 83 quadrupole couplings of various elements lay typically 10% from the measured ones, and within 25% four times in five, though small ones can be far off."}, "notes": ["The gradients are for atoms at rest. Vzz is the tensor's principal value of largest size. A coupling is the size of eQVzz/h, for the isotope's tabulated quadrupole moment Q (Stone, IAEA, INDC(NDS)-0833, 2021). A site's number counts its element's sites in the structure's order.", "Spin–orbit coupling is left out, which can move the gradients at and beside I. In our tests it moved some heavy elements' by next to nothing, and Bi's in Bi₂Se₃ by over half.", "Our tests had no ²H. Where water or a CH₃, NH₃ or NH₄ group turns, a measured coupling is an average, and can be far smaller.", "The remaining notes are on the crystal's structure and ground state.", "r²SCAN binds monovalent Cu in halides too weakly against divalent Cu and the metal, by 0.3 to 0.5 eV for each Cu atom in our tests against measurement. So it makes the real CuCl, CuBr and CuI unstable, and halides with less Cu too stable.", "r²SCAN+rVV10 puts Cu's and Ag's filled d levels too high, so such a compound's gap is typically 0.6 to 1.1 eV too narrow, and can close."], "structure": {"cell": {"a": 8.807, "c": 8.234}, "sites": [["Cu", "2a", 0, 0, -0.0121], ["C", "8c", 0.1097, 0.3145, 0.7823], ["C", "8c", 0.1836, 0.7939, 0.7209], ["H", "8c", 0.0776, 0.3869, 0.6802], ["H", "8c", 0.1169, 0.8539, 0.6291], ["H", "8c", 0.115, 0.6742, 0.3668], ["H", "8c", 0.1897, 0.2696, 0.1685], ["S", "8c", 0.0608, 0.7419, 0.8891], ["I", "2a", 0, 0, 0.3061]], "relaxed_in": "r²SCAN+rVV10", "starting_structure": "a measured one from the Crystallography Open Database"}, "values": {"sites": {"Cu": {"Vzz_1e21_V_per_m2": 1.35, "asymmetry": 0.0, "Vzz_axis": "along c (towards a neighbouring I)", "isotope": "63Cu", "quadrupole_coupling_size_MHz": 7.16, "highest_NQR_line_MHz": 3.58}, "C1": {"Vzz_1e21_V_per_m2": 2.5, "asymmetry": 0.46}, "C2": {"Vzz_1e21_V_per_m2": 2.49, "asymmetry": 0.46}, "H1": {"Vzz_1e21_V_per_m2": 2.74, "asymmetry": 0.03, "isotope": "2H", "quadrupole_coupling_size_MHz": 0.189, "highest_NQR_line_MHz": 0.143}, "H2": {"Vzz_1e21_V_per_m2": 2.66, "asymmetry": 0.03, "isotope": "2H", "quadrupole_coupling_size_MHz": 0.184, "highest_NQR_line_MHz": 0.139}, "H3": {"Vzz_1e21_V_per_m2": 2.68, "asymmetry": 0.03, "isotope": "2H", "quadrupole_coupling_size_MHz": 0.186, "highest_NQR_line_MHz": 0.14}, "H4": {"Vzz_1e21_V_per_m2": 2.67, "asymmetry": 0.03, "isotope": "2H", "quadrupole_coupling_size_MHz": 0.184, "highest_NQR_line_MHz": 0.14}, "S": {"Vzz_1e21_V_per_m2": -22.3, "asymmetry": 0.69, "isotope": "33S", "quadrupole_coupling_size_MHz": 37.5, "highest_NQR_line_MHz": 20.2}, "I": {"Vzz_1e21_V_per_m2": 25.3, "asymmetry": 0.0, "isotope": "127I", "quadrupole_coupling_size_MHz": 421, "highest_NQR_line_MHz": 126}}}, "ground_state": {"method": "r²SCAN+rVV10", "program": "dft", "energy_above_hull_meV_per_atom": 68, "magnetic_order": "none"}, "notes_on_the_results": {"notes": ["By Löwdin's projections, Cu's d orbitals hold 9.86 electrons, and dxy + dx²−y² − (dxz + dyz)/2 − dz² is −0.02, with z along the axis of Vzz. These counts move charge from anions to cations, so they compare only between sites with like neighbours, and to about 0.03 electron. A positive imbalance makes Vzz more positive, but uneven p orbitals, which aren't counted, often outweigh it."]}, "run_times": {"this_property": ["r²SCAN+rVV10 single point with electric field gradients (30 atoms, 108 k-points): 11 s on 16 vCPUs (AMD EPYC).", "r²SCAN+rVV10 single point (30 atoms, 108 k-points): 15 s on 16 vCPUs (AMD EPYC).", "Together these used 6.9 vCPU-minutes."]}}